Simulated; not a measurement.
{"formula": "TiRe", "space_group": "Pm-3m", "property": "optical response and colour of a metal", "method": {"name": "r²SCAN", "program": "dft", "known_error": "In our tests on 21 metals, its reflectance near 633 nm missed the measured one by 4 percentage points in the median, but by 19 to 28 in copper, TiN and AuAl₂, and in an earlier test by 38 in VN."}, "notes": ["The spectrum is that of independent particles, without local fields or spin–orbit coupling. The free electrons' damping isn't calculated, but taken as 0.1 eV. The transitions between bands are smeared by 0.1 eV, and their lifetimes, which would smooth peaks and dips, are left out.", "A reflectance is a flat surface's at normal incidence, and the colour is that of its mirror reflection in daylight. They and ε are means over polarisations. The film is free-standing and has that mean ε, and the sunlight is AM1.5G. The sphere is far smaller than the wavelength, and a value for a range is a mean over photon energy. The dip is the lowest clear local minimum from 390 to 750 nm, and its place is only rough.", "The lowest plasmon is taken as the first energy at which ε₁ rises through zero with an ε₂ under 2, or under 5 if that zero is sharp. The strongest peak of energy loss can lie far higher. Over 8 eV ε₁ often grazes zero, so the plasmon can be many eV wide, and another zero could have counted. Its energy hasn't been tested against measurement.", "The remaining notes are on the crystal's structure and ground state.", "A real form can lie above another if it is made at high pressure or temperature. DFT can also misrank two forms, as r²SCAN puts rutile above anatase, and hcp Co above bcc."], "values": {"unscreened_plasma_energy_of_free_electrons_eV": 7.77, "lowest_plasmon_eV": 13.69, "interband_onset_eV": null, "reflectance_percent": {"450 nm": 47, "550 nm": 45, "633 nm": 43, "650 nm": 42}, "permittivity_at_633_nm": {"ε1": 3.1, "ε2": 13}, "dip_in_reflectance": {"wavelength_nm": 650, "reflectance_percent": 42}, "interband_ε2": {"0.5 eV": 29, "0.75 eV": 26, "1 eV": 28, "1.25 eV": 32, "1.5 eV": 9.9, "2 eV": 13, "3 eV": 18, "5 eV": 15}, "colour_CIELAB": {"L*": 73, "a*": -1, "b*": -2, "C*": 3}, "sunlight_absorbed_by_an_opaque_piece_percent": 36, "daylight_through_a_10_nm_film_percent": 28, "absorption_of_a_small_sphere_in_water_um2_per_um3": {"400 to 700 nm": 13, "700 to 1350 nm": 5.6}, "mean_interband_ε2_from_800_to_2500_nm": 25}, "structure": {"cell": {"a": 3.104}, "sites": [["Ti", "1a", 0, 0, 0], ["Re", "1b", 0.5, 0.5, 0.5]], "relaxed_in": "r²SCAN", "starting_structure": "a measured one from the Crystallography Open Database"}, "ground_state": {"method": "r²SCAN", "program": "dft", "energy_above_hull_meV_per_atom": 49, "magnetic_order": "none"}, "notes_on_the_results": {"notes": ["The mean ε₁ first rises through zero at 1.84 eV, but with an ε₂ of 11 that is too damped to count as a plasmon. The lowest zero that is sharp, or has little loss, is the plasmon at 13.69 eV.", "Up to 8 eV, the mean ε₂ of the transitions between bands has local peaks of 34 at 1.2 eV and 31 at 3.8 eV. It is already over 1 at 0.3 eV, the lowest energy that is looked at, so no onset is given. A clear window, in which it stays under 1 just above the plasmon, is looked for only where the plasmon lies under 5 eV.", "Between 0.5 and 5 eV, a small sphere of it in water absorbs with its most prominent peak at 1.75 eV, where its cross-section for each volume is 20 μm² per μm³ and ε is −3.9 + 9.4i. By 5 eV that cross-section has risen further, to 30. The sphere's plasmon needs ε₁ near −3.5 and a small ε₂.", "The remaining notes are on the crystal's structure and ground state.", "The crystal lies 49 meV per atom above another structure of this formula, one built by analogy with a form of TiMo, in space group Imma."]}, "run_times": {"this_property": ["r²SCAN single point with independent-particle optics (2 atoms, 2,048 k-points, 20 empty bands): 10 s on 4 vCPUs (AMD EPYC)."]}}